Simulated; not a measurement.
{"formula": "NiTi4S8", "space_group": "C2/m", "property": "surface energy and work function", "of": {"face": "(1 0 0)", "termination": "half a plane of S, with half a plane of Ti at 0.28 Å, half a plane of Ti at 0.44 Å, half a plane of S at 0.71 Å and S at 2.05 Å beneath it as cut"}, "method": {"name": "r²SCAN on a slab", "program": "dft", "known_error": "In our r²SCAN tests on four faces of Fe and Ni, work functions were 0.25 to 1.0 eV too low, and Fe's mean surface energy matched measurement; other magnets' are untested."}, "notes": ["The slab was started in the crystal's magnetic order, and no other was tried at the face.", "The surface stress is rough: in our test on one face of a metal, it went from 0.8 to 1.9 N/m with the mesh and the thickness.", "The moments are sizes, for each element's outermost atoms, however deep those lie. Each is within a sphere whose radius is about 0.4 of its atom's shortest bond, so a change in that bond at the face changes the value by that alone.", "The cut isn't flat, but goes round some atoms.", "The cut breaks 7.2 Ti–S (2.39 to 2.45 Å), 3.6 Ni–S (2.40 Å) and 1.8 Ni–Ti (2.95 Å) bonds per nm², for the two new faces together.", "The slab is bare and stoichiometric. A learned potential (PET-OMat) chose its cut and starting positions, from which r²SCAN relaxed it. A reconstruction may have been missed, and no other thickness was tried.", "The remaining notes are on the crystal's structure and ground state.", "Without a U, r²SCAN can turn an insulating sulfide or selenide with moments into a metal, as r²SCAN did GaV₄S₈ in our tests, though most such metals had no gap in HSE06 either.", "r²SCAN can give a metal moments that are too large, or that the real one lacks, and can choose the wrong order."], "values": {"surface_energy_J_per_m2": 0.45, "work_function_eV": 5.26, "tensile_surface_stress_averaged_over_directions_N_per_m": 0.8, "outer_atoms_move_out_from_slab_middle_A": {"S": -0.01}, "moment_within_spheres_of_topmost_atoms_μB": {"Ni": {"least": 0.73, "greatest": 1.11}}, "their_moment_within_spheres_in_the_crystal_μB": {"Ni": 0.98}}, "structure": {"cell": {"a": 11.407, "b": 6.83, "c": 8.161, "beta": 133.81}, "sites": [["Ni", "2a", 0, 0, 0], ["Ti", "4h", 0, 0.2586, 0.5], ["Ti", "4i", 0.2599, 0, 0.0029], ["S", "4i", 0.0334, 0, 0.3257], ["S", "4i", 0.4551, 0, 0.6643], ["S", "8j", 0.2067, 0.2446, 0.1669]], "relaxed_in": "r²SCAN", "starting_structure": "a calculated one from the Materials Project", "slab": {"atoms": 78, "thickness_A": 12.3, "surface_cell": {"a": 6.83, "b": 16.32, "gamma": 90.0}}}, "ground_state": {"method": "r²SCAN", "program": "dft", "energy_above_hull_meV_per_atom": 0, "magnetic_order": "antiferromagnetic"}, "notes_on_the_results": {"notes": ["Another cut of this face gives 0.4 J/m², as the mean of its two sides."]}, "run_times": {"this_property": ["The learned potential PET-OMat, first guess at the structure, which DFT may not use (26 atoms): 11 s on 4 vCPUs (AMD EPYC).", "The learned potential PET-OMat, screening and relaxations of candidate slabs, 4 runs: from 1.8 min (at most 96 atoms, 1 face) to 3.9 min (at most 96 atoms, 6 faces) on 16 vCPUs, summing to 11 min.", "r²SCAN relaxation in a fixed cell, 5 runs (spin-polarised, cell with vacuum): from 85 s (26 atoms, 36 k-points, 6 steps) to 8.4 min (78 atoms, 18 k-points, 6 steps) on 16 vCPUs (AMD EPYC), summing to 25 min.", "r²SCAN single point, 7 runs (spin-polarised): from 1.7 min (26 atoms, 81 k-points, cell with vacuum) to 4.3 min (52 atoms, 40 k-points, cell with vacuum) on 16 vCPUs (AMD EPYC), summing to 21 min.", "r²SCAN single point (78 atoms, 32 k-points, spin-polarised, cell with vacuum): 5.8 min on 32 vCPUs (AMD EPYC).", "Together these used 18 vCPU-hours.", "These runs were for 5 cuts of its faces together."]}}